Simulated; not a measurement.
{"material": "amorphous HfAl₂O₅", "defect": "In in place of Al", "method": "These results are calculated by density functional theory, in the hybrid HSE06 unless a key names another functional. The film is modelled by 6 periodic cells, with no surface, which were chosen from 8 for a low energy and a wide gap. First the learned potential PET-MAD-S 1.6 quenched them from the melt at about 70 K/ps, with springs to keep hot anions from pairing. r²SCAN then aged each by keeping whichever of over 100 local disturbances lowered it, and r²SCAN+rVV10 relaxed it to zero stress. Plain r²SCAN then relaxed its atoms once more. Each site is a random Al atom of a cell. The film only relaxes about the defect, and isn't melted or annealed with it, so an impurity that was there during growth may be bonded otherwise. Our plane-wave PAW DFT code relaxed each charge at fixed volume and spin, first in r²SCAN (500 eV) from distorted starts and from the neighbouring charges' structures, and then in HSE06 (450 eV) from the best of those, at the k-point (¼, ¼, ¼), with Γ too for the band edges. Spin–orbit coupling and zero-point motion are left out. Charged cells have Kumagai and Oba's correction, and vertical levels that of Gake et al., both in our own code, with the film's dielectric constants from perturbation theory in r²SCAN, at Γ in one to three of its cells.", "known_error": "In our tests, mostly on vacancies, H and main-group guests in oxides and nitrides, a site's thermodynamic level in HSE06 moved by 0.05 eV in VASP at the same structures (root mean square), by 0.2 in a cell four times as large, and by 0.2 with 60% more starts, which moved a mean of six sites by 0.1. Most hardly moved, and a few by 1 eV or more. Those starts moved HSE06's vertical levels by 0.4 eV, and formation energies in both HSE06 and r²SCAN by 0.2, apart from two sites in Si₃N₄. Where we compared them, HSE06's gaps of such cells lay from about 1.5 eV under measured ones (SiO₂ and AlN) to about 1 over (Nb₂O₅), so whether a level near an edge is in a real film's gap isn't settled.", "check_against_measurements": "In HSE06, eleven vertical levels in amorphous oxides were 0.9 eV from measured absorption, photoemission and detrapping energies (root mean square), which misses our bar of 0.6, though an absorption also has the attraction that these leave out. The error in a change was 1.2 eV, against 2.1 for predicting none. HSE06's thermodynamic levels in two silicate glasses failed against redox potentials in melts: under 80% of pairs were in order, and changes were worse than predicting none. A melt compensates each charge and these cells don't, and the errors follow the defect's charge, by about 1 eV for each unit.", "definitions": "A level is the Fermi level at which two relaxed charges are equal in energy, whatever barrier lies between them. A vertical level keeps the atoms of its first charge, and has no attraction between electron and hole. Each method's edges are its own highest filled and lowest empty levels of the same cell with nothing added. They can be tail states, and they and the film's own traps can lie on the miscoordinated atoms that a fast quench leaves. U is the level at which a charge gains an electron less that at which it loses one. It is given only at sites where every carrier is on or beside the defect, and the spin on the In changes in both steps with no bond between anions made or broken, so its mean needn't be the difference of the mean levels. A carrier counts as spread if under about half of it lies in a sphere of 15 atoms' volume. So small a cell can't hold a shallow, hydrogen-like state. A state with no unpaired electron is spin-restricted. Each method has its own state of each charge, which is the lowest that it found, except that one with a spread carrier has to be 0.7 eV lower to count, and one with a carrier trapped elsewhere 0.5 eV. Charges that weren't tried can be lower, as the film itself can trap further carriers. A bond is any contact within 0.45 Å of the covalent radii's sum that no third atom bridges at over 80°. Formation energies have the Fermi level at the method's own valence edge, and exchange atoms with tetragonal In and fcc Al. They leave out what the glass itself gained, where undoing the defect shows a gain. If the In held all the change, its formal valence would be the charge plus 3. An atom's spin or share is that in its Voronoi cell.", "charges_tried": ["+1", "0", "−1", "−2"], "site": "5 of 6", "place_angstrom": [1.33, 5.86, 6.26], "bonds_of_the_Al_that_was_there_in_r2scan": "O at 1.75, O at 1.85, O at 1.87, O at 1.87, O at 2.00 Å", "the_host_cells_atoms_by_number_of_bonds_in_r2scan": {"Al": {"4": 15, "5": 12, "6": 1}, "Hf": {"5": 1, "6": 10, "7": 3}, "O": {"2": 6, "3": 56, "4": 8}}, "structure_before_relaxing_made_from_the_r2scan_host": {"lattice_angstrom": [[10.618, 0.159, -0.004], [0.159, 11.308, 0.23], [-0.005, 0.229, 10.898]], "positions_angstrom": {"Al1": [0.99, 9.96, 5.15], "Al2": [2.52, 11.26, 3.13], "Al3": [4.6, 9.72, 4.42], "Al4": [9.24, 10.96, 9.61], "Al5": [4.25, 2.27, 3.97], "Al6": [3.45, 5.4, 7.94], "Al7": [0.37, 10.29, 1.71], "Al8": [7.95, 9.86, 1.03], "Al9": [2.02, 4.98, 10.68], "Al10": [8.77, 0.58, 6.3], "Al11": [4.76, 6.37, 10.6], "Al12": [8.96, 1.45, 0.62], "Al13": [5.3, 5.09, 2.77], "Al14": [1.32, 0.73, 10.4], "Al15": [6.18, 1.04, 2.01], "Al16": [0.28, 8.64, 10.12], "Al17": [4.34, 3.21, 1.13], "Al18": [1.11, 1.17, 5.49], "Al19": [1.08, 3.37, 8.15], "Al20": [9.32, 8.65, 3.55], "Al21": [3.36, 9.65, 9.55], "Al22": [10.14, 5.83, 8.77], "Al23": [3.46, 7.29, 4.1], "Al24": [6.49, 0.38, 4.96], "Al25": [2.28, 7.64, 0.85], "Al26": [2.99, 8.5, 6.92], "Al27": [2.62, 1.19, 8.22], "Hf28": [7.99, 7.47, 10.2], "Hf29": [9.93, 8.75, 7.07], "Hf30": [6.82, 5.94, 7.63], "Hf31": [9.13, 1.92, 3.62], "Hf32": [6.51, 9.34, 7.4], "Hf33": [1.32, 2.82, 2.35], "Hf34": [6.52, 7.05, 4.59], "Hf35": [5.72, 0.67, 9.84], "Hf36": [5.57, 2.73, 7.17], "Hf37": [8.48, 2.88, 8.6], "Hf38": [5.12, 9.12, 1.51], "Hf39": [1.18, 5.87, 3.1], "Hf40": [9.1, 4.32, 5.71], "Hf41": [8.8, 5.41, 2.33], "O42": [9.84, 7.03, 2.91], "O43": [-0.4, 8.75, 5.03], "O44": [10.76, 5.18, 5.09], "O45": [4.16, 9.29, 8.01], "O46": [4.97, 4.94, 0.99], "O47": [6.89, 5.74, 3.03], "O48": [3.45, 5.52, 9.72], "O49": [10.42, 11.64, 10.9], "O50": [6.49, 10.65, 1.79], "O51": [8.18, 5.79, 0.59], "O52": [8.33, 10.14, 6.82], "O53": [2.52, 7.51, 2.63], "O54": [5.89, 7.5, 6.52], "O55": [1.64, 2.17, 9.41], "O56": [6.76, 1.24, 6.45], "O57": [10.59, 6.75, 7.27], "O58": [5.05, 4.78, 7.62], "O59": [10.23, 1.65, 1.87], "O60": [4.64, 5.96, 4.13], "O61": [2.31, 4.28, 3.22], "O62": [3.49, 8.68, 5.24], "O63": [6.07, 6.77, 9.51], "O64": [2.81, 6.82, 7.22], "O65": [4.97, 3.37, 2.82], "O66": [10.62, 11.42, 5.97], "O67": [7.7, 8.43, 4.06], "O68": [5.77, 10.23, 5.6], "O69": [8.99, 0.97, 8.14], "O70": [7.84, 5.96, 5.76], "O71": [7.95, 7.96, 8.06], "O72": [8.13, 0.37, 4.42], "O73": [9.1, 2.97, 10.39], "O74": [4.14, 7.57, 0.55], "O75": [10.39, 9.83, 8.73], "O76": [0.83, 8.78, 0.91], "O77": [2.26, -0.05, 4.84], "O78": [2.14, 8.4, 9.92], "O79": [8.38, 5.52, 8.87], "O80": [8.55, 3.84, 3.77], "O81": [9.14, 2.3, 5.74], "O82": [1.06, 10.2, 3.36], "O83": [5.16, 8.28, 3.45], "O84": [6.88, 8.38, 0.8], "O85": [0.81, 4.68, 9.48], "O86": [9.29, 9.92, 2.24], "O87": [1.63, 1.9, 6.98], "O88": [1.64, 6.0, 0.91], "O89": [4.33, 1.43, 8.38], "O90": [7.76, 1.75, 1.97], "O91": [5.18, 1.71, 0.68], "O92": [10.57, 4.48, 2.12], "O93": [4.48, 10.43, 10.74], "O94": [1.75, 0.12, 1.15], "O95": [4.0, 10.35, 2.89], "O96": [7.82, 0.41, 10.65], "O97": [10.08, 7.26, 9.83], "O98": [0.55, 2.11, 4.11], "O99": [2.31, 11.07, 9.36], "O100": [10.04, 3.94, 7.63], "O101": [2.12, 4.47, 7.22], "O102": [8.93, 9.39, 10.57], "O103": [7.35, 3.9, 7.08], "O104": [2.63, 3.32, 0.68], "O105": [5.53, 1.03, 3.66], "O106": [4.38, 2.61, 5.63], "O107": [2.01, 6.57, 4.81], "O108": [2.95, 1.66, 2.95], "O109": [6.58, 10.49, 9.0], "O110": [6.56, 2.34, 9.05], "O111": [1.36, 9.09, 6.71], "In112": [1.33, 5.86, 6.26]}}, "gap_in_hse06_ev": 5.74, "gap_in_r2scan_ev": 4.64, "levels": [{"charges": "+1/0", "above_valence_edge_in_hse06_ev": 0.79, "below_conduction_edge_in_hse06_ev": 4.95, "above_valence_edge_in_r2scan_ev": 0.13, "notes_on_hse06": ["Here a carrier lies mainly on the film's atoms beyond the defect's first neighbours at charge +1, in a trap that the film has anyway or that the defect made."]}, {"charges": "0/−1", "above_valence_edge_in_hse06_ev": 5.13, "below_conduction_edge_in_hse06_ev": 0.61, "above_valence_edge_in_r2scan_ev": 4.26}, {"charges": "−1/−2", "above_valence_edge_in_hse06_ev": 3.67, "below_conduction_edge_in_hse06_ev": 2.07, "above_valence_edge_in_r2scan_ev": 2.83}, {"charges": "0/−2", "above_valence_edge_in_hse06_ev": 4.4, "below_conduction_edge_in_hse06_ev": 1.34, "above_valence_edge_in_r2scan_ev": 3.55}], "vertical_levels": [{"from_charge": "−1", "to_charge": "0", "above_valence_edge_in_hse06_ev": 2.19, "below_conduction_edge_in_hse06_ev": 3.55}, {"from_charge": "−1", "to_charge": "−2", "above_valence_edge_in_hse06_ev": 5.25, "below_conduction_edge_in_hse06_ev": 0.49}, {"from_charge": "−2", "to_charge": "−1", "above_valence_edge_in_hse06_ev": 2.17, "below_conduction_edge_in_hse06_ev": 3.57}], "u_by_charge_in_hse06_ev": {"−1": -1.46}, "states_in_hse06": [{"charge": "+1", "unpaired_electrons": 1, "carriers": "some trapped elsewhere in the film", "lowest_of_the_charges_tried_at_fermi_levels": "below 0.79 eV", "formation_energy_in_r2scan_ev": 3.72, "correction_included_in_hse06_ev": 0.32, "bonds_of_the_added_In": "O at 2.08, O at 2.08, O at 2.12, O at 2.12, O at 2.17 Å", "atoms_with_most_spin": [{"atom": "O67", "spin": 0.67, "from_the_added_atom_angstrom": 5.1, "bonds": "Al at 1.79, Hf at 2.01 Å"}, {"atom": "O83", "spin": 0.26, "from_the_added_atom_angstrom": 5.8, "bonds": "Al at 1.80, Hf at 2.10, Hf at 2.21 Å"}], "other_minima": [{"uncorrected_energy_over_this_in_hse06_ev": 0.15, "unpaired_electrons": 1}, {"uncorrected_energy_over_this_in_hse06_ev": 0.71, "unpaired_electrons": 1}], "unpaired_electrons_tried_in_either_method": [1], "starts": {"HSE06": 3, "r²SCAN": 12}, "largest_force_ev_per_angstrom": 0.017, "relaxed_positions_of_atoms_that_moved_over_0.15_angstrom": {"Al3": [4.8, 9.77, 4.42], "Al7": [0.29, 10.42, 1.75], "Al20": [9.36, 8.54, 3.43], "Al23": [3.35, 7.45, 3.88], "Al25": [2.31, 7.77, 0.77], "Al26": [3.1, 8.51, 6.82], "Hf33": [1.31, 2.52, 2.23], "Hf39": [0.96, 5.53, 2.99], "Hf41": [8.64, 5.22, 2.27], "O42": [9.67, 6.86, 2.8], "O44": [10.65, 5.12, 4.87], "O46": [4.9, 5.08, 0.96], "O49": [10.54, 11.55, 10.85], "O50": [6.42, 10.76, 1.58], "O51": [7.96, 5.71, 0.59], "O53": [3.3, 8.08, 2.26], "O57": [10.44, 6.83, 7.38], "O59": [10.11, 1.22, 1.91], "O60": [4.56, 6.19, 3.98], "O61": [2.16, 4.06, 3.22], "O62": [3.67, 8.65, 5.12], "O64": [3.07, 6.79, 7.04], "O65": [4.87, 3.49, 2.81], "O66": [10.58, 11.27, 6.04], "O67": [7.78, 8.44, 4.27], "O68": [5.76, 10.36, 5.73], "O74": [4.15, 7.8, 0.03], "O83": [5.75, 8.58, 3.47], "O88": [1.79, 6.07, 1.06], "O92": [10.44, 4.21, 2.02], "O94": [1.78, 0.37, 1.22], "O95": [4.12, 10.43, 2.97], "O97": [10.05, 7.23, 10.03], "O98": [0.51, 1.9, 4.02], "O101": [2.25, 4.38, 7.31], "O107": [1.81, 6.82, 4.27], "O111": [1.41, 8.91, 6.57]}}, {"charge": "0", "unpaired_electrons": 0, "lowest_of_the_charges_tried_at_fermi_levels": "above 0.79 eV and below 4.40 eV", "formation_energy_in_r2scan_ev": 3.85, "bonds_of_the_added_In": "O at 2.08, O at 2.09, O at 2.11, O at 2.11, O at 2.17 Å", "unpaired_electrons_tried_in_either_method": [0], "starts": {"HSE06": 1, "r²SCAN": 10}, "largest_force_ev_per_angstrom": 0.019, "relaxed_positions_of_atoms_that_moved_over_0.15_angstrom": {"Al7": [0.27, 10.43, 1.76], "Al23": [3.52, 7.49, 3.85], "Al25": [2.28, 7.78, 0.74], "Hf33": [1.31, 2.56, 2.22], "Hf39": [1.03, 5.59, 2.98], "Hf41": [8.7, 5.26, 2.26], "O42": [9.77, 6.88, 2.77], "O44": [10.67, 5.14, 4.86], "O51": [8.03, 5.72, 0.57], "O53": [3.2, 8.1, 2.22], "O57": [10.46, 6.83, 7.35], "O59": [10.11, 1.24, 1.91], "O60": [4.58, 6.09, 3.99], "O61": [2.19, 4.07, 3.19], "O64": [3.06, 6.81, 7.09], "O67": [7.82, 8.34, 4.17], "O74": [4.14, 7.8, 0.02], "O78": [1.99, 8.43, 9.86], "O83": [5.35, 8.42, 3.51], "O88": [1.78, 6.08, 1.02], "O92": [10.49, 4.24, 1.99], "O94": [1.75, 0.39, 1.19], "O95": [4.09, 10.48, 2.96], "O97": [10.04, 7.25, 9.99], "O98": [0.51, 1.94, 4.01], "O101": [2.26, 4.39, 7.3], "O107": [1.95, 6.8, 4.27], "In112": [1.37, 5.99, 6.12]}}, {"charge": "−1", "unpaired_electrons": 1, "carriers": "on or beside the defect", "formation_energy_in_r2scan_ev": 8.11, "correction_included_in_hse06_ev": -0.03, "bonds_of_the_added_In": "O at 2.00, O at 2.16, O at 2.18, O at 2.24, Al at 3.00 Å", "atoms_with_most_spin": [{"atom": "In112", "spin": 0.46}], "unpaired_electrons_tried_in_either_method": [1], "starts": {"HSE06": 2, "r²SCAN": 17}, "largest_force_ev_per_angstrom": 0.016, "relaxed_positions_of_atoms_that_moved_over_0.15_angstrom": {"Al6": [3.59, 5.18, 8.09], "Al26": [3.01, 8.3, 6.96], "Al27": [2.69, 1.54, 8.31], "Hf39": [1.14, 5.98, 2.9], "O42": [9.84, 7.1, 2.77], "O44": [10.4, 5.24, 4.64], "O53": [2.6, 7.58, 2.5], "O55": [1.4, 2.18, 9.51], "O57": [10.37, 6.78, 7.24], "O58": [5.22, 4.81, 7.65], "O64": [2.95, 6.57, 7.26], "O80": [8.44, 3.71, 3.73], "O85": [0.93, 4.81, 9.32], "O99": [2.4, 11.24, 9.3], "O101": [2.95, 3.55, 8.08], "O107": [1.89, 6.73, 4.61], "In112": [1.29, 5.59, 6.14]}}, {"charge": "−2", "unpaired_electrons": 0, "carriers": "on or beside the defect", "lowest_of_the_charges_tried_at_fermi_levels": "above 4.40 eV", "formation_energy_in_r2scan_ev": 10.94, "correction_included_in_hse06_ev": 0.18, "bonds_of_the_added_In": "O at 2.02, O at 2.36, O at 2.39, O at 2.41, Al at 2.74 Å", "unpaired_electrons_tried_in_either_method": [0, 2], "starts": {"HSE06": 1, "r²SCAN": 20}, "largest_force_ev_per_angstrom": 0.036, "relaxed_positions_of_atoms_that_moved_over_0.15_angstrom": {"Al6": [3.57, 5.17, 8.08], "Al19": [1.19, 3.43, 8.04], "Al21": [3.36, 9.79, 9.46], "Al26": [3.0, 8.31, 6.96], "Al27": [2.71, 1.56, 8.33], "Hf39": [1.13, 5.99, 2.9], "Hf41": [8.85, 5.39, 2.53], "O42": [9.88, 7.16, 2.7], "O44": [10.26, 5.32, 4.46], "O51": [8.22, 5.82, 0.76], "O53": [2.58, 7.59, 2.52], "O55": [1.37, 2.21, 9.46], "O57": [10.33, 6.74, 7.17], "O58": [5.22, 4.84, 7.63], "O64": [3.01, 6.6, 7.29], "O80": [8.4, 3.69, 3.77], "O85": [1.0, 4.83, 9.26], "O89": [4.44, 1.22, 8.36], "O92": [10.56, 4.49, 1.92], "O99": [2.4, 11.25, 9.33], "O101": [3.13, 3.45, 8.17], "O107": [1.88, 6.68, 4.63], "In112": [1.43, 5.33, 6.07]}}]}